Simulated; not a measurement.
{"formula": "SrNbO3", "space_group": "I4/mcm", "property": "phonon-limited electrical resistivity", "method": {"name": "An attempt at harmonic phonons and their coupling to the electrons by linear response in r²SCAN, without spin–orbit coupling", "program": "dft", "known_error": "In our tests, several metals that have been made had an imaginary phonon in PBEsol, and of the 48 that didn't, three had one in r²SCAN."}, "notes": ["The remaining notes are on the crystal's structure and ground state.", "A measured crystal that otherwise matches it is reported with a distortion to a lower symmetry, which the calculated one lacks."], "values": {"resistivity_300K_microohm_cm": null}, "structure": {"cell": {"a": 5.684, "c": 8.108}, "sites": [["Sr", "4b", 0, 0.5, 0.25], ["Nb", "4c", 0, 0, 0], ["O", "4a", 0, 0, 0.25], ["O", "8h", 0.2201, 0.7201, 0]], "relaxed_in": "r²SCAN", "starting_structure": "a calculated one from the Alexandria database"}, "ground_state": {"method": "r²SCAN", "program": "dft", "energy_above_hull_meV_per_atom": 1, "magnetic_order": "none"}, "notes_on_the_results": {"notes": ["No value is given. In r²SCAN it has an imaginary harmonic phonon, of 5.8i meV at q = (0.5, 0.5, 0) in the reciprocal axes of the cell that is given. The crystal may distort, or be held by its atoms' own motion, or the functional may be wrong. In that phonon, O has 97% of the atoms' mean square displacement. That displacement is 51% along c and 49% in the plane of a and b. Of the mean square motion between O and its nearest neighbours (Nb), nearly all is across the bonds."]}, "run_times": {"this_property": ["r²SCAN single point, 2 runs (10 atoms): 10 s (75 k-points) and 16 s (9×9×9 k-mesh) on 4 vCPUs (Intel Xeon).", "r²SCAN relaxation (10 atoms, 7×7×7 k-mesh, 3 steps): 7 s on 16 vCPUs (Intel Xeon).", "r²SCAN DFPT electron–phonon coupling with its ground state, Boltzmann resistivity and Eliashberg equations, stopped early after an imaginary phonon (10 atoms, 6×6×6 k-mesh, 2×2×2 q-mesh): 88 s on 16 vCPUs (Intel Xeon).", "Together these used 27 vCPU-minutes."]}}